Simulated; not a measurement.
{"formula": "Mn3CoSi4", "space_group": "R3", "property": "magnetic moments under pressure", "method": {"name": "r²SCAN, from cells of slightly less and more volume with the shape and atoms relaxed, at 0 K", "program": "dft", "known_error": "In our tests of r²SCAN on three strongly magnetic metals, the net moment's fall with pressure was within 12% of the measured one in two of them, but three times too small in YFe₂, and in 29 crystals whose d ln m/d ln V was 1 or more, another meta-GGA found no magnetic order in half, and typically differed by a factor of two in the rest."}, "notes": ["r²SCAN can give V, Cr or Mn moments that are too large, or that the real metal lacks, and may then make it far too soft. In one test, on ten metals in which a third or more of the atoms were of those elements and had at least 1 μB, three bulk moduli were 24 to 43% below the measured ones, and the rest within 18%.", "The remaining notes are on the crystal's structure and ground state.", "r²SCAN puts the magnetic metals Cr, Fe and Co too low in energy beside many of their compounds, so one that has been made can seem unstable, most of all where that element is among its competing phases.", "r²SCAN can give a metal moments that are too large, or that the real one lacks, and can choose the wrong order."], "structure": {"cell": {"a": 6.394, "c": 7.79}, "sites": [["Mn", "9b", 0.0203, 0.7655, 0], ["Co", "3a", 0, 0, 0.5198], ["Si", "3a", 0, 0, 0.2305], ["Si", "9b", 0.1072, 0.3973, 0.4305]], "relaxed_in": "r²SCAN", "starting_structure": "a calculated one from the Open Quantum Materials Database"}, "values": {"log_moment_slope_with_log_volume": 1.2, "hydrostatic_bulk_modulus_GPa": 184}, "ground_state": {"method": "r²SCAN", "program": "dft", "energy_above_hull_meV_per_atom": 44, "magnetic_order": "ferromagnetic"}, "notes_on_the_results": {"notes": ["With 2% less and more volume (steps of 0.02 in ln V), and the shape and atoms relaxed, in the same magnetic order, the pressure changes by +3.88 and −3.46 GPa, which is a bulk modulus of 184 GPa. Each 1% of volume changes a by 0.35% and c by 0.30%.", "The integral of the spin density's size, which is 1.00 μB per atom, changes by −2.30% when squeezed and by +2.49% when stretched, so d ln m/d ln V is 1.20. The net moment changes by −0.084 and +0.099 μB per formula unit."]}, "run_times": {"this_property": ["r²SCAN relaxation in a fixed cell, 5 runs (8 atoms, 1,024 k-points, spin-polarised): from 16 s (2 steps) to 43 s (4 steps) on 16 vCPUs (AMD EPYC), summing to 2.5 min."]}}